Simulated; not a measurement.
{"formula": "Ti5Mo", "space_group": "P4/mmm", "property": "orbital make-up of the electronic states", "method": {"name": "r²SCAN, with Löwdin's projections of the states", "program": "our DFT code", "known_error": "In our tests on 61 crystals, our DFT code and VASP agreed within 0.05 eV on a centre and 1 point on a share nine times in ten, but another choice of orbitals often changes a share by 10 to 60% of itself, and typically moves a centre by 0.1 eV, or by 0.3 for an early metal's d and 0.7 for a metal's p."}, "notes": ["Our DFT code projects the states on free atoms' orbitals, made orthogonal by Löwdin's method, and our own script averages over energy, so counts and shares are approximate.", "A shell's centre is the mean energy of the middle 80% of its filled states, over all its element's atoms, and its marks are the means around their 10% and 90% points. Its count includes its share of the bonds, so a formally empty shell has one too.", "Energies are from the Fermi level, and states are counted down to −17 eV. A shell may have gaps between its marks, so its centre is a mean and needn't be a level. Weight in a distant band can pull a mark far out, and the centre too.", "Densities of states are of both spins, and are converged to about 5%, except beside narrow peaks and in dips. Those at the Fermi level are averaged over about 0.1 eV, so beside a steep edge they take in its tail.", "The rest of the states lies in shells that aren't named, such as most elements' outer s, or in no orbital, as between the atoms. Most metals' empty p shells aren't projected on, so their neighbours' counts and shares take in part of that weight.", "The remaining notes are on the crystal's structure and ground state.", "r²SCAN can give a metal moments that are too large, or that the real one lacks, and can choose the wrong order."], "caution": "The crystal's structure or ground state is in some doubt; see the notes after the results.", "values": {"filled_shells": {"Ti 3d": {"electrons_per_atom": 2.9, "centre_eV": -1.14, "lower_mark_eV": -2.6, "upper_mark_eV": -0.2}, "Mo 4d": {"electrons_per_atom": 5.6, "centre_eV": -1.86, "lower_mark_eV": -3.3, "upper_mark_eV": -0.5}}, "states_at_the_fermi_level_per_eV_per_atom": 1.51, "mean_states_per_eV_per_atom_in_ranges_from_the_fermi_level": {"−1.5 to 0 eV": 1.49, "−0.3 to 0 eV": 1.62, "0 to 0.3 eV": 1.35, "0 to 1.5 eV": 1.02}, "shares_at_the_fermi_level_percent": {"Ti 3d": 71, "Mo 4d": 14, "the rest": 15}, "states_at_the_fermi_level_per_eV_per_atom_of_its_element": {"Ti 3d": 1.29, "Mo 4d": 1.26}}, "structure": {"cell": {"a": 3.161, "c": 10.239}, "sites": [["Ti", "1a", 0, 0, 0], ["Ti", "2g", 0, 0, 0.3546], ["Ti", "2h", 0.5, 0.5, 0.1743], ["Mo", "1d", 0.5, 0.5, 0.5]], "relaxed_in": "r²SCAN", "starting_structure": "a calculated one from the Alexandria database"}, "ground_state": {"method": "r²SCAN", "program": "our DFT code", "energy_above_hull_meV_per_atom": 80, "magnetic_order": "antiferromagnetic"}, "notes_on_the_results": {"notes": ["Within 1.5 eV of the Fermi level the density of states, per eV and atom and averaged over about 0.1 eV, is highest (1.98) at −1.00 eV. It stays above half of that from −1.43 to +0.88 eV. Within 1.5 eV of the Fermi level it is lowest (0.56) at +1.45 eV.", "The remaining notes are on the crystal's structure and ground state.", "Another structure of this formula, one from Alexandria in space group P-1, lies 47 meV per atom below the crystal."]}, "run_times": {"this_property": ["Our DFT code, r²SCAN single point with density of states (12 atoms, 256 k-points, 1,575-point k-mesh for the density of states, spin-polarised): 34 s on 16 vCPUs (Intel Xeon)."]}}